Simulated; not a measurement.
{"formula": "K2UPuSe4", "space_group": "P2/m", "property": "band gap", "method": {"name": "HSE06, without phonons or spin–orbit coupling", "program": "dft", "known_error": "We have no test on such magnets, and in our tests on four magnetic dioxides of actinides HSE06 missed the measured gap by 0.3 eV on average."}, "notes": ["Whether the gap is direct is judged in the zone of the magnetic cell, which is 4 times as large as the crystal's primitive cell and folds its bands.", "HSE06 with spin–orbit coupling isn't set up here for magnets.", "Spin–orbit coupling, which is left out, splits a partly filled f shell, and may change this gap markedly.", "The remaining notes are on the crystal's structure and ground state.", "A partly filled 5f shell has several states in r²SCAN, and a calculation can end in one that is up to 0.1 eV per atom above the lowest, with another gap and another ranking of the magnetic orders.", "The ground state's moments on uranium and plutonium are the spins alone, without the orbital moments that spin–orbit coupling brings. The real moments on uranium and plutonium, and their order, may be quite different, or they may vanish.", "r²SCAN+rVV10 can give a metal moments that are too large, or that the real one lacks, and can choose the wrong order."], "caution": "The crystal's structure or ground state is in some doubt; see the notes after the results.", "values": {"band_gap_eV": 0.84, "gap_type": "indirect", "least_direct_gap_eV": 0.9, "band_gap_with_spin_orbit_eV": null}, "structure": {"cell": {"a": 7.439, "b": 4.294, "c": 7.943, "beta": 108.19}, "sites": [["K", "1a", 0, 0, 0], ["K", "1e", 0.5, 0.5, 0], ["U", "1f", 0, 0.5, 0.5], ["Pu", "1g", 0.5, 0, 0.5], ["Se", "2m", 0.2362, 0, 0.7122], ["Se", "2n", 0.2617, 0.5, 0.2885]], "relaxed_in": "r²SCAN+rVV10", "starting_structure": "a calculated one from the Alexandria database"}, "ground_state": {"method": "r²SCAN+rVV10", "program": "dft", "energy_above_hull_meV_per_atom": 0, "band_gap_eV": 0.0, "magnetic_order": "antiferromagnetic"}, "notes_on_the_results": {"notes": ["The structure was relaxed as a metal's, since r²SCAN+rVV10 leaves it no gap.", "The remaining notes are on the crystal's structure and ground state.", "In its magnetic order, a distortion shifts atoms by up to 0.02 Å, which is averaged out in the structure that is given.", "r²SCAN puts the filled 5f levels of uranium and plutonium too high and the empty ones too low, which can close a gap."]}, "run_times": {"this_property": ["HSE06 single point with band energies, 3 runs (32 atoms, 8 k-points, spin-polarised): from 95 min to 6.5 h (both of those: bands at 6 k-points) on 32 vCPUs (Intel Xeon), summing to 13 h.", "PBEsol+U single point, with its SCF unconverged, 2 runs (32 atoms, 6 k-points, spin-polarised): 16 to 22 min each on 4 vCPUs (Intel Xeon).", "PBEsol+U single point (32 atoms, 6 k-points, spin-polarised): 26 min on 16 vCPUs (Intel Xeon).", "PBEsol+U search for the lowest filling of the orbitals, with its SCF unconverged (32 atoms, 6 k-points, spin-polarised, light settings): 13 min on 4 vCPUs (Intel Xeon).", "Together these used 417 vCPU-hours."]}}